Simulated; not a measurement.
{"formula": "Rb3TaO4", "space_group": "Pnma", "property": "Bader charges", "method": {"name": "r²SCAN, with Bader's analysis of the density", "program": "our DFT code", "known_error": "In our tests on over 100 crystals, our DFT code's and VASP's mean charges of an element differed by 0.01 e in the median, and by about 0.3 e at most, in perchlorates, where our DFT code's match a calculation with all the electrons."}, "notes": ["A Bader charge is not an oxidation state: in a salt it's usually smaller, and in an alloy it also counts how the atoms share the space.", "Our own script averages the atoms' charges, and gives any maximum of the density on a bond between two like atoms of a non-metal or metalloid to those atoms.", "The values leave out spin–orbit coupling.", "The remaining notes are on the crystal's structure and ground state.", "In a wide-gap oxide of Ti, V, Nb, Ta, Mo or W, the gap in r²SCAN is typically 0 to 15% below the measured edge of absorption, by our tests."], "structure": {"cell": {"a": 8.34, "b": 8.956, "c": 9.328}, "sites": [["Rb", "4c", 0.182, 0.25, -0.0045], ["Rb", "8d", 0.0384, 0.5204, 0.7353], ["Ta", "4c", 0.2198, 0.25, 0.4901], ["O", "4c", 0.0113, 0.25, 0.56], ["O", "4c", 0.2149, 0.25, 0.2904], ["O", "8d", 0.1764, 0.5782, 0.0505]], "relaxed_in": "r²SCAN", "starting_structure": "a calculated one from the Alexandria database"}, "values": {"mean_charges_e": {"Rb": 0.85, "Ta": 2.7, "O": -1.31}, "mean_basin_volumes_Å3": {"Rb": 26.9, "Ta": 12.3, "O": 20.2}}, "ground_state": {"method": "r²SCAN", "program": "our DFT code", "energy_above_hull_meV_per_atom": 0, "magnetic_order": "none"}, "run_times": {"this_property": ["Our DFT code, r²SCAN single point with Bader charges (32 atoms, 54 k-points): 14 s on 16 vCPUs (Intel Xeon)."]}}